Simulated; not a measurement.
{"formula": "TiRh4Ga3", "space_group": "P4/mmm", "property": "surface energy and work function", "of": {"face": "(0 0 1)", "terminations": ["half a plane of Ga, with 2 Rh at 1.56 Å beneath it as cut", "half a plane of Ga, with 2 Rh at 1.56 Å beneath it as cut"]}, "method": {"name": "r²SCAN on a slab", "program": "dft", "known_error": "In our r²SCAN tests, work functions were 0.2 eV too low on average and up to 0.7 (37 faces of 16 crystals), and five elements' mean surface energies within 21% of measurement; compounds' are untested."}, "notes": ["The surface stress is rough: in our test on one face of a metal, it went from 0.8 to 1.9 N/m with the mesh and the thickness.", "The cut leaves half of one plane on each side, and a face that ends in a whole plane can have very different values.", "The cut breaks 45.9 Rh–Ga (2.60 Å), 23.0 Ga–Ga (2.95 Å) and 11.5 Rh–Rh (3.12 Å) bonds per nm², for the two new faces together.", "The slab's two sides end in the same planes, but their atoms may lie differently, so its energy and stress are their means, and any pair of numbers has one for each.", "The slab is bare and stoichiometric. A learned potential (PET-OMat) chose its cut and starting positions, from which r²SCAN relaxed it, with its middle held. A reconstruction may have been missed, and no other thickness was tried."], "caution": "Some of these results are doubtful; see the notes after them.", "values": {"mean_surface_energy_J_per_m2": 1.56, "work_function_eV": [4.24, 4.16], "mean_tensile_surface_stress_averaged_over_directions_N_per_m": 0.7, "outer_atoms_move_out_from_slab_middle_A": [{"Ga": -0.29}, {"Ga": -0.26}]}, "structure": {"cell": {"a": 4.173, "c": 6.332}, "sites": [["Ti", "1a", 0, 0, 0], ["Rh", "4i", 0, 0.5, 0.254], ["Ga", "1b", 0, 0, 0.5], ["Ga", "1c", 0.5, 0.5, 0], ["Ga", "1d", 0.5, 0.5, 0.5]], "relaxed_in": "r²SCAN", "starting_structure": "a calculated one from the Alexandria database", "slab": {"atoms": 16, "thickness_A": 12.7, "surface_cell": {"a": 4.17, "b": 4.17, "gamma": 90.0}}}, "ground_state": {"method": "r²SCAN", "program": "dft", "energy_above_hull_meV_per_atom": 8, "magnetic_order": "none"}, "notes_on_the_results": {"notes": ["The final run, on a finer mesh than the relaxation's, leaves forces of up to 0.08 eV/Å, so the moves are rough."]}, "run_times": {"this_property": ["The learned potential PET-OMat, first guess at the structure, which DFT may not use (8 atoms): 8 s on 4 vCPUs (Intel Xeon).", "The learned potential PET-OMat, screening and relaxations of candidate slabs, 3 runs (at most 112 atoms): from 21 s (1 face) to 3.4 min (13 faces) on 16 vCPUs, summing to 4.5 min.", "r²SCAN relaxation in a fixed cell, 3 runs (cell with vacuum): from 13 s (16 atoms, 81 k-points, 4 steps) to 30 s (40 atoms, 35 k-points, 5 steps) on 16 vCPUs, summing to 67 s.", "r²SCAN single point, 2 runs (cell with vacuum): 23 s (24 atoms, 117 k-points) and 66 s (40 atoms, 70 k-points) on 16 vCPUs.", "r²SCAN single point, 4 runs: from 38 s (8 atoms, 1,859 k-points) to 3.4 min (8 atoms, 2,170 k-points) on 4 vCPUs (Intel Xeon), summing to 6.6 min.", "Together these used 2.3 vCPU-hours.", "These runs were for 3 cuts of its faces together."]}}